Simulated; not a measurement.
{"formula": "CaZrGeO5", "space_group": "P-1", "property": "elastic stiffness", "method": {"name": "r²SCAN, from the stresses under strains of about 1% with the atoms relaxed, at 0 K", "program": "dft", "known_error": "In our tests of r²SCAN on semiconductors and insulators without moments, the bulk modulus was typically 6% from the measured one (167 crystals), and the shear modulus 4%, mostly too high (57)."}, "notes": ["The constants are the independent ones, in Voigt's notation, with x along a and y in the plane of a and b.", "The first three moduli are a polycrystal's, as Hill's means of Reuss's and Voigt's bounds, and they give the sound speeds and the Debye temperature. The hydrostatic bulk modulus is a single crystal's, in the limit of zero pressure. The minimum conductivity is Cahill's estimate of what vibrations alone would carry in the same solid fully disordered, at high temperature, and isn't the crystal's.", "An elastically stable crystal can still have unstable vibrations.", "The remaining notes are on the crystal's structure and ground state.", "The gap in r²SCAN is typically 20 to 30% too narrow, by our tests."], "structure": {"cell": {"a": 5.579, "b": 5.79, "c": 7.469, "alpha": 104.42, "beta": 101.78, "gamma": 107.29}, "sites": [["Ca", "2i", 0.3462, 0.6811, 0.2052], ["Zr", "1a", 0, 0, 0], ["Zr", "1b", 0, 0, 0.5], ["Ge", "2i", 0.3148, 0.6747, 0.7508], ["O", "2i", 0.0734, 0.6627, 0.8728], ["O", "2i", 0.1028, 0.9303, 0.2509], ["O", "2i", 0.2829, 0.3748, 0.6045], ["O", "2i", 0.3112, 0.891, 0.6251], ["O", "2i", 0.3975, 0.2459, 0.0567]], "relaxed_in": "r²SCAN", "starting_structure": "a calculated one from the Materials Project"}, "values": {"bulk_modulus_GPa": 111, "shear_modulus_GPa": 58.8, "young_modulus_GPa": 150, "poisson_ratio": 0.27, "elastically_stable": true, "elastic_constants_GPa": {"C11": 197, "C12": 84.1, "C13": 73.8, "C22": 211, "C23": 72.6, "C33": 186, "C44": 68.0, "C55": 63.9, "C66": 62.7, "C14": -2.6, "C15": 29.6, "C16": -34.6, "C24": 21.3, "C25": 9.9, "C26": -20.1, "C34": -15.0, "C35": 5.2, "C36": -5.8, "C45": 9.7, "C46": 5.8, "C56": 10.8}, "density_g_per_cm3": 4.43, "hydrostatic_bulk_modulus_GPa": 104, "bulk_modulus_bounds_GPa": [104, 117], "shear_modulus_bounds_GPa": [54.5, 63.2], "universal_anisotropy_index": 0.92, "bulk_over_shear_modulus": 1.88, "young_moduli_along_x_y_z_GPa": [124, 153, 141], "linear_compressibilities_along_x_y_z_per_TPa": [3.98, 2.63, 2.99], "longitudinal_sound_speed_km_per_s": 6.53, "transverse_sound_speed_km_per_s": 3.64, "mean_sound_speed_km_per_s": 4.06, "debye_temperature_K": 510, "minimum_lattice_thermal_conductivity_W_per_m_K": 1.4}, "ground_state": {"method": "r²SCAN", "program": "dft", "energy_above_hull_meV_per_atom": 10, "magnetic_order": "none"}, "run_times": {"this_property": ["r²SCAN relaxation in a fixed cell for the elastic constants, 13 runs (16 atoms, 100 k-points): from 13 s to 20 s (both of those: 5 steps) on 16 vCPUs (AMD EPYC), summing to 3.7 min."]}}